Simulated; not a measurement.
{"formula": "Pt6CuZn3", "space_group": "P2_1/m", "property": "relaxed structure and formation energy", "method": {"name": "r²SCAN", "program": "our DFT code", "known_error": "On alloys and other crystals with few anions or none in our tests, it missed measured formation enthalpies by 0.05 eV per atom and volumes by 1.5% on average. Its competing phases and elements may have used any of our builds. Put on one zero, their energies agreed within 0.13 meV per atom in nine of ten, but about one magnetic run in fifty ended in another state."}, "notes": ["A learned potential took the relaxation's first steps, and DFT finished it. No distortion of lower symmetry was looked for, except any that an order of spins or orbitals brings, so the crystal may be unstable against one.", "The values with spin–orbit coupling rest on a further run, with no atom moved. All the others leave it out. In our tests on six compounds, our DFT code and VASP differed by 0.01 eV per atom on average in the coupling's effect on the formation energy.", "The hull is built from a list of measured and predicted phases of these elements, in the same method. Most of those were relaxed by a learned potential and then loosely by DFT, which in a few left the potential's cell as it was.", "In our tests the cohesive energies of 22 transition metals missed by 0.4 eV per atom on average, and a compound carries its elements' errors in proportion.", "The states at the Fermi level are averaged over about 0.1 eV.", "A label such as Pt1 counts that element's sites, in the structure's order.", "The formation energy is relative to fcc Pt, fcc Cu and hcp Zn.", "Our list of phases has no other structure of this formula, so none was compared."], "values": {"formation_energy_eV_per_atom": -0.38, "energy_above_hull_meV_per_atom": 63, "cohesive_energy_eV_per_atom": 4.62, "band_gap_eV": 0.0, "states_at_fermi_level_per_eV_per_atom": 0.54, "unenhanced_sommerfeld_coefficient_mJ_per_K2_per_mol_of_atoms": 1.26, "density_g_per_cm3": 16.55, "volume_Å3_per_atom": 14.35, "magnetic_order": "none", "formation_energy_with_spin_orbit_eV_per_atom": -0.354, "band_gap_with_spin_orbit_eV": 0.0, "states_at_fermi_level_with_spin_orbit_per_eV_per_atom": 0.53, "dimensions_of_bonding": 3, "is_polar": false, "nearest_neighbours_Å": {"Pt–Cu": 2.56, "Pt–Zn": 2.59, "Pt–Pt": 2.7}, "neighbours": {"Pt1": "7 Zn at 2.67 to 2.74 Å and 5 Pt at 2.73 to 2.83 Å [anticuboctahedron]", "Pt2 and Pt5": "3 Cu at 2.56 to 2.68 Å, 4 Zn at 2.61 to 2.80 Å and 5 Pt at 2.78 to 2.87 Å [anticuboctahedron]", "Pt3": "8 Pt at 2.70 to 2.79 Å and 4 Zn (1 at 2.70, 2 at 2.81 and 1 at 2.83 Å) [anticuboctahedron]", "Pt4": "1 Cu at 2.58 Å, 4 Zn (1 at 2.59, 2 at 2.69 and 1 at 2.75 Å) and 7 Pt at 2.70 to 2.83 Å [anticuboctahedron]", "Pt6": "5 Zn at 2.64 to 2.70 Å, 1 Cu at 2.66 Å and 6 Pt at 2.71 to 2.86 Å [anticuboctahedron]", "Cu": "8 Pt at 2.56 to 2.68 Å, 2 Cu at 2.79 Å and 2 Zn at 2.87 and 2.89 Å [anticuboctahedron]", "Zn1": "8 Pt at 2.59 to 2.68 Å, 3 Zn (2 at 2.85 and 1 at 2.86 Å) and 1 Cu at 2.87 Å [anticuboctahedron]", "Zn2": "11 Pt at 2.69 to 2.81 Å and 1 Zn at 2.86 Å [anticuboctahedron]", "Zn3": "9 Pt at 2.63 to 2.83 Å, 2 Zn at 2.85 Å and 1 Cu at 2.89 Å [anticuboctahedron]"}, "lowest_mixture_of_other_formulas": [{"formula": "Pt4CuZn3", "space_group": "I4/mmm", "share_of_atoms": 0.6, "formation_energy_eV_per_atom": -0.532, "structure_is_from": "Alexandria"}, {"formula": "Pt15CuZn4", "space_group": "P4/mmm", "share_of_atoms": 0.375, "formation_energy_eV_per_atom": -0.32, "structure_is_from": "Alexandria"}, {"formula": "Pt3Cu", "space_group": "Cmmm", "share_of_atoms": 0.025, "formation_energy_eV_per_atom": -0.141, "structure_is_from": "Alexandria"}], "energy_above_that_mixture_meV_per_atom": 63}, "structure": {"cell": {"a": 7.262, "b": 4.447, "c": 9.552, "beta": 111.56}, "sites": [["Pt", "2e", 0.0373, 0.25, 0.4236], ["Pt", "2e", 0.2411, 0.25, 0.0146], ["Pt", "2e", 0.3466, 0.25, 0.3267], ["Pt", "2e", 0.4298, 0.25, 0.6363], ["Pt", "2e", 0.6486, 0.25, 0.2127], ["Pt", "2e", 0.8336, 0.25, 0.8246], ["Cu", "2e", 0.5371, 0.25, 0.9257], ["Zn", "2e", 0.1311, 0.25, 0.7224], ["Zn", "2e", 0.7267, 0.25, 0.5219], ["Zn", "2e", 0.9489, 0.25, 0.1214]], "relaxed_in": "r²SCAN", "before_relaxation": {"source": "a calculated one from the Alexandria database", "space_group": "P2_1/m", "cell": {"a": 7.343, "b": 4.492, "c": 9.681, "beta": 111.7}, "sites": [["Pt", "2e", 0.0367, 0.25, 0.4237], ["Pt", "2e", 0.2414, 0.25, 0.0168], ["Pt", "2e", 0.346, 0.25, 0.3267], ["Pt", "2e", 0.4301, 0.25, 0.6357], ["Pt", "2e", 0.6465, 0.25, 0.2135], ["Pt", "2e", 0.8339, 0.25, 0.8247], ["Cu", "2e", 0.5368, 0.25, 0.9262], ["Zn", "2e", 0.1323, 0.25, 0.7234], ["Zn", "2e", 0.7273, 0.25, 0.5224], ["Zn", "2e", 0.9476, 0.25, 0.1218]]}}, "notes_on_the_results": {"notes": ["No lower state came from starting with parallel or opposed spins."]}, "run_times": {"relaxation_and_ground_state": ["The learned potential PET-MAD, first guess at the structure, which DFT may not use (20 atoms): 12 s on 4 vCPUs (AMD EPYC).", "Our DFT code, r²SCAN single point (20 atoms, 36 k-points, spin-polarised): 65 s on 4 vCPUs (Intel Xeon).", "Our DFT code, r²SCAN single point, 11 runs: from 14 s (20 atoms, 120 k-points, light settings) to 78 s (20 atoms, 120 k-points, spin-polarised, light settings) on 16 vCPUs (Intel Xeon), summing to 6.4 min.", "Our DFT code, r²SCAN relaxation, 2 runs (20 atoms): 21 s (320 k-points, 4 steps) and 31 s (140 k-points, 5 steps) on 16 vCPUs.", "Our DFT code, r²SCAN single point with band energies (20 atoms, 168 k-points, bands at 234 k-points): 24 s on 16 vCPUs (AMD EPYC).", "Our DFT code, r²SCAN single point with density of states (20 atoms, 72 k-points, 576-point k-mesh for the density of states): 30 s on 16 vCPUs (Intel Xeon).", "Our DFT code, r²SCAN+SOC single point with density of states (20 atoms, 72 k-points, 576-point k-mesh for the density of states): 3.0 min on 16 vCPUs (Intel Xeon).", "Together these used 3.1 vCPU-hours."]}}